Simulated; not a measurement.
{"formula": "NdNiO3", "space_group": "Pnma", "property": "magnetic moments under pressure", "method": {"name": "r²SCAN+U (U = 2.4 eV on Ni), from cells of slightly less and more volume with the shape and atoms relaxed, at 0 K", "program": "our DFT code", "known_error": "In our tests of r²SCAN on three strongly magnetic metals, the net moment's fall with pressure was within 12% of the measured one in two of them, but three times too small in YFe₂, and in 29 crystals whose d ln m/d ln V was 1 or more, another meta-GGA found no magnetic order in half, and typically differed by a factor of two in the rest; none of those tests used our PAW files with 4f in the core."}, "notes": ["The remaining notes are on the crystal's structure and ground state.", "Nd is calculated as trivalent, with its 4f electrons held in the core, so their moment and levels are left out. Its PAW file is pslibrary's, regenerated with an added f projector that was set by agreement with VASP.", "r²SCAN+U can choose the wrong magnetic order, or give one to a crystal that really has none."], "caution": "Some of these results are doubtful; see the notes after them.", "values": {"log_moment_slope_with_log_volume": 1.38, "hydrostatic_bulk_modulus_GPa": 164}, "structure": {"cell": {"a": 5.407, "b": 7.635, "c": 5.4}, "sites": [["Nd", "4c", 0.0398, 0.25, 0.4915], ["Ni", "4a", 0, 0, 0], ["O", "4c", 0.4905, 0.25, 0.5727], ["O", "8d", 0.2167, 0.5395, 0.7178]], "relaxed_in": "r²SCAN+U (U = 2.4 eV on Ni)", "starting_structure": "a measured one from the Crystallography Open Database"}, "ground_state": {"method": "r²SCAN+U", "program": "our DFT code", "energy_above_hull_meV_per_atom": 0, "magnetic_order_without_4f_moments": "ferromagnetic"}, "notes_on_the_results": {"notes": ["With 2% less and more volume (steps of 0.02 in ln V), and the shape and atoms relaxed, in the same magnetic order, the pressure changes by +3.43 and −3.11 GPa, which is a bulk modulus of 164 GPa. Each 1% of volume changes a by 0.55%, b by 0.29% and c by 0.15%.", "The integral of the spin density's size, which is 0.30 μB per atom, changes by −2.68% when squeezed and by +2.82% when stretched, so d ln m/d ln V is 1.38. The net moment doesn't change.", "Its elastic constants didn't settle whether the structure is mechanically stable, and these results are for it with its symmetry kept.", "The remaining notes are on the crystal's structure and ground state.", "The crystal comes out as a metal with its U, which suits insulators: a U favours moments, and an order of charges or orbitals that would open a gap can be missed."]}, "run_times": {"this_property": ["Our DFT code, r²SCAN+U relaxation in a fixed cell, 6 runs (20 atoms, 392 k-points, spin-polarised): from 32 s (1 step) to 78 s (4 steps) on 16 vCPUs (AMD EPYC), summing to 5.7 min."]}}